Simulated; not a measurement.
{"formula": "BaIrIn3", "space_group": "I4mm", "property": "optical response and colour of a metal", "method": {"name": "r²SCAN", "program": "dft", "known_error": "In our tests on 21 metals, its reflectance near 633 nm missed the measured one by 4 percentage points in the median, but by 19 to 28 in copper, TiN and AuAl₂, and in an earlier test by 38 in VN."}, "notes": ["The spectrum is that of independent particles, without local fields or spin–orbit coupling. The free electrons' damping isn't calculated, but taken as 0.1 eV. The transitions between bands are smeared by 0.1 eV, and their lifetimes, which would smooth peaks and dips, are left out.", "A reflectance is a flat surface's at normal incidence, and the colour is that of its mirror reflection in daylight. They and ε are means over polarisations. The film is free-standing and has that mean ε, and the sunlight is AM1.5G. The sphere is far smaller than the wavelength, and a value for a range is a mean over photon energy. The dip is the lowest clear local minimum from 390 to 750 nm, and its place is only rough.", "The lowest plasmon is taken as the first energy at which ε₁ rises through zero with an ε₂ under 2, or under 5 if that zero is sharp. The strongest peak of energy loss can lie far higher. Over 8 eV ε₁ often grazes zero, so the plasmon can be many eV wide, and another zero could have counted. Its energy hasn't been tested against measurement."], "values": {"unscreened_plasma_energy_of_free_electrons_eV": 4.46, "least_unscreened_plasma_energy_over_polarisations_eV": 3.84, "polarisation_of_plasmon_and_onset": "across c", "lowest_plasmon_eV": 10.99, "interband_onset_eV": null, "reflectance_percent": {"450 nm": 41, "550 nm": 50, "633 nm": 60, "650 nm": 62}, "permittivity_at_633_nm": {"ε1": -6.8, "ε2": 11}, "dip_in_reflectance": {"wavelength_nm": 480, "reflectance_percent": 40}, "interband_ε2": {"0.5 eV": 59, "0.75 eV": 37, "1 eV": 37, "1.25 eV": 29, "1.5 eV": 20, "2 eV": 10, "3 eV": 11, "5 eV": 7.1}, "plasmonic_quality_−ε1/ε2_at_633_nm": 0.65, "colour_CIELAB": {"L*": 76, "a*": 5, "b*": 10, "C*": 11}, "sunlight_absorbed_by_an_opaque_piece_percent": 39, "daylight_through_a_10_nm_film_percent": 41, "width_of_hyperbolic_range_eV": 0.0, "absorption_of_a_small_sphere_in_water_um2_per_um3": {"400 to 700 nm": 25, "700 to 1350 nm": 5.4}, "mean_interband_ε2_from_800_to_2500_nm": 35}, "structure": {"cell": {"a": 4.834, "c": 11.499}, "sites": [["Ba", "2a", 0, 0, 0], ["Ir", "2a", 0, 0, 0.3673], ["In", "2a", 0, 0, 0.5948], ["In", "4b", 0, 0.5, 0.263]], "relaxed_in": "r²SCAN", "starting_structure": "a calculated one from the Open Quantum Materials Database"}, "ground_state": {"method": "r²SCAN", "program": "dft", "energy_above_hull_meV_per_atom": 55, "magnetic_order": "none"}, "notes_on_the_results": {"notes": ["The free electrons' plasma energy is 4.46 eV (4.7 across c and 3.8 along c). The plasmon is given for light polarised across c, where the crystal conducts best. That polarisation's ε₁ first rises through zero at 2.48 eV, but with an ε₂ of 8.0 that is too damped to count as a plasmon. The lowest zero that is sharp, or has little loss, is the plasmon at 10.99 eV.", "Up to 8 eV, the mean ε₂ of the transitions between bands has local peaks of 60 at 0.5 eV and 11 at 3.1 eV. For light polarised across c, the ε₂ of the transitions between bands is already over 1 at 0.3 eV, the lowest energy that is looked at, so no onset is given. A clear window, in which it stays under 1 just above the plasmon, is looked for only where the plasmon lies under 5 eV.", "At 633 nm, depending on the polarisation, it reflects 59% across c and 62% along c, a contrast of 3 points.", "The absorption of a small sphere of it in water has no strong, clear peak between 0.5 and 5 eV, but rises to 70 μm² per μm³ by 5 eV. The sphere's plasmon needs ε₁ near −3.5 and a small ε₂.", "From 2.48 eV to 3.08 eV, ε₁ is negative for one polarisation and positive for another, and that is the widest of several such stretches. But to count as hyperbolic it has to be larger in size than ε₂ in both, and no such range is 0.05 eV wide. Within that stretch it comes nearest at 2.92 eV, where ε is 2.1 + 11i across c and −1.7 + 8.2i along c.", "The remaining notes are on the crystal's structure and ground state.", "Another structure of this formula, one from Alexandria in space group Pnma, lies 32 meV per atom below the crystal."]}, "run_times": {"this_property": ["r²SCAN single point with independent-particle optics (5 atoms, 512 k-points, 83 bands, k·p interpolation between the k-points): 92 s on 4 vCPUs (Intel Xeon)."]}}